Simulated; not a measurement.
{"formula": "BaScBi3", "space_group": "Pbcm", "property": "Bader charges", "method": {"name": "r²SCAN+rVV10, with Bader's analysis of the density", "program": "our DFT code", "known_error": "In our tests on over 100 crystals, our DFT code's and VASP's mean charges of an element differed by 0.01 e in the median, and by about 0.3 e at most, in perchlorates, where our DFT code's match a calculation with all the electrons."}, "notes": ["Sites are numbered by element in the order of the structure's list, and are given only where an element's atoms differ by 0.05 e or more.", "A Bader charge is not an oxidation state: in a salt it's usually smaller, and in an alloy it also counts how the atoms share the space.", "Our own script averages the atoms' charges, and gives any maximum of the density on a bond between two like atoms of a non-metal or metalloid to those atoms.", "Electrons between the atoms, as in an electride, count as an atom's unless the density has a maximum there.", "The values leave out spin–orbit coupling."], "values": {"mean_charges_e": {"Ba": 1.26, "Sc": 1.47, "Bi": -0.91}, "charges_of_unlike_sites_e": {"Bi1": -0.56, "Bi2": -1.2, "Bi3": -0.97}, "mean_basin_volumes_Å3": {"Ba": 29.7, "Sc": 12.9, "Bi": 41.8}}, "structure": {"cell": {"a": 15.179, "b": 6.386, "c": 6.937}, "sites": [["Ba", "4d", 0.1879, 0.0061, 0.25], ["Sc", "4c", 0.5865, 0.25, 0], ["Bi", "4c", 0.9964, 0.25, 0], ["Bi", "4d", 0.2913, 0.4967, 0.25], ["Bi", "4d", 0.4317, 0.1364, 0.25]], "relaxed_in": "r²SCAN+rVV10", "starting_structure": "a calculated one from the Alexandria database"}, "ground_state": {"method": "r²SCAN+rVV10", "program": "our DFT code", "energy_above_hull_meV_per_atom": 93, "magnetic_order": "none"}, "run_times": {"this_property": ["Our DFT code, r²SCAN+rVV10 single point with Bader charges (20 atoms, 144 k-points): 72 s on 16 vCPUs (Intel Xeon)."]}}